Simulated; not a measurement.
{"formula": "SrMg2Au2Ge2", "space_group": "R-3m", "property": "Bader charges", "method": {"name": "r²SCAN, with Bader's analysis of the density", "program": "our DFT code", "known_error": "In our tests on over 100 crystals, our DFT code's and VASP's mean charges of an element differed by 0.01 e in the median, and by about 0.3 e at most, in perchlorates, where our DFT code's match a calculation with all the electrons."}, "notes": ["A Bader charge is not an oxidation state: in a salt it's usually smaller, and in an alloy it also counts how the atoms share the space.", "Our own script averages the atoms' charges, and gives any maximum of the density on a bond between two like atoms of a non-metal or metalloid to those atoms.", "Electrons between the atoms, as in an electride, count as an atom's unless the density has a maximum there.", "The values leave out spin–orbit coupling."], "values": {"mean_charges_e": {"Sr": 1.41, "Mg": 1.58, "Au": -1.8, "Ge": -0.49}, "mean_basin_volumes_Å3": {"Sr": 20.2, "Mg": 6.5, "Au": 33.8, "Ge": 26.1}}, "structure": {"cell": {"a": 4.41, "c": 27.236}, "sites": [["Sr", "3a", 0, 0, 0], ["Mg", "6c", 0, 0, 0.1339], ["Au", "6c", 0, 0, 0.2375], ["Ge", "6c", 0, 0, 0.411]], "relaxed_in": "r²SCAN", "starting_structure": "a calculated one from the Alexandria database"}, "ground_state": {"method": "r²SCAN", "program": "our DFT code", "energy_above_hull_meV_per_atom": 34, "magnetic_order": "none"}, "run_times": {"this_property": ["Our DFT code, r²SCAN single point with Bader charges (7 atoms, 722 k-points): 19 s on 4 vCPUs (AMD EPYC)."]}}